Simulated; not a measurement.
{"formula": "FeCu6Zn5", "space_group": "Cmmm", "property": "magnetic ground state among collinear orders", "method": {"name": "r²SCAN", "program": "dft", "known_error": "On metals of V to Ni other than oxides and halides in our tests, it told rightly whether a magnet has a net moment or is an antiferromagnet in 82 of 96, made strong magnets' net moments 14% too large on average, and gave moments to 13 of 22 that have no magnetic order. Its competing phases and elements may have used any of our builds. Put on one zero, their energies agreed within 0.13 meV per atom in nine of ten, but about one magnetic run in fifty ended in another state."}, "notes": ["The moments are spins alone, and a site's is that within a sphere whose radius is about 0.4 of its atom's shortest bond.", "A label such as Cu1 counts that element's sites, in the structure's order.", "Moments that are too large can reverse the polarisation's sign, as they do in iron.", "r²SCAN puts the magnetic metals Cr, Fe and Co too low in energy beside many of their compounds, so one that has been made can seem unstable, most of all where that element is among its competing phases.", "In our tests r²SCAN made most magnetic metals' net moments too large, a few by over half. A weak moment can be several times too large, and even a large one may not be real."], "caution": "Some of these results are doubtful; see the notes after them.", "values": {"magnetic_order": "ferromagnetic", "kind_of_order_is_decided_in_this_method": false, "net_moment_μB_per_formula_unit": 3.19, "magnetisation_T": 0.25, "site_moments_μB": {"Fe": 3.03, "Cu1": 0.05}, "spin_polarisation_at_fermi_level_percent": -29, "list_of_orders": [{"order": "spins opposed in all of the Fe–Fe pairs at 3.88 Å, half at 6.14 Å and none at 6.57 Å", "energy_meV_per_magnetic_atom": -26}, {"order": "spins opposed in none of the Fe–Fe pairs at 3.88 Å, none at 6.14 Å and all at 6.57 Å", "energy_meV_per_magnetic_atom": -8.4}, {"order": "parallel spins", "energy_meV_per_magnetic_atom": 0}, {"order": "spins opposed in none of the Fe–Fe pairs at 3.88 Å, all at 6.14 Å and none at 6.57 Å", "energy_meV_per_magnetic_atom": 14.9}]}, "structure": {"cell": {"a": 4.135, "b": 12.441, "c": 5.776}, "sites": [["Fe", "2a", 0, 0, 0], ["Cu", "4l", 0, 0.5, 0.2488], ["Cu", "8n", 0, 0.1678, 0.2484], ["Zn", "2d", 0, 0, 0.5], ["Zn", "4i", 0, 0.3362, 0], ["Zn", "4j", 0, 0.3344, 0.5]], "relaxed_in": "r²SCAN", "starting_structure": "a calculated one from the Alexandria database"}, "ground_state": {"method": "r²SCAN", "program": "dft", "energy_above_hull_meV_per_atom": 57}, "notes_on_the_results": {"notes": ["By their coarse meshes of k-points, the list's energies can be several meV off.", "The polarisation is averaged over about 0.1 eV, and is negative since it favours the minority spin.", "The crystal's relaxation moved far from the starting structure.", "The magnetic order is undecided, since the states that were compared may fill their orbitals differently. The values are for the one that ends lowest.", "This is the lowest state found from 11 collinear starts. The list's distances and energies, per Fe, are from rougher runs with fewer k-points, on the structure to which parallel spins first relaxed. With the two compared states relaxed and with the full k-points, the lowest of them no longer lies lower. One opposed order ends in a cell of another shape, which differs from this one by a strain of up to 12%, and lies 12.0 meV per Fe above this state. That isn't a coupling of the spins. The list leaves out further states, from +53 up.", "The rougher runs and the final ones disagree by far more than their k-points explain, so they probably reached different fillings of the orbitals. So the differences from parallel spins in the list aren't couplings of the spins, and the order is in doubt."]}}